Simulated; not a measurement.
{"formula": "Ag2Au2Al", "space_group": "Cmc2_1", "property": "orbital make-up of the electronic states", "method": {"name": "r²SCAN, with Löwdin's projections of the states", "program": "our DFT code", "known_error": "In our tests on 61 crystals, our DFT code and VASP agreed within 0.05 eV on a centre and 1 point on a share nine times in ten, but another choice of orbitals often changes a share by 10 to 60% of itself, and typically moves a centre by 0.1 eV, or by 0.3 for an early metal's d and 0.7 for a metal's p."}, "notes": ["Our DFT code projects the states on free atoms' orbitals, made orthogonal by Löwdin's method, and our own script averages over energy, so counts and shares are approximate.", "A shell's centre is the mean energy of the middle 80% of its filled states, over all its element's atoms, and its marks are the means around their 10% and 90% points. Its count includes its share of the bonds, so a formally empty shell has one too.", "Energies are from the Fermi level, and states are counted down to −12 eV, or −17 for Al 3p. A shell may have gaps between its marks, so its centre is a mean and needn't be a level. Weight in a distant band can pull a mark far out, and the centre too.", "Densities of states are of both spins, and are converged to about 5%, except beside narrow peaks and in dips. Those at the Fermi level are averaged over about 0.1 eV, so beside a steep edge they take in its tail.", "These states are calculated without spin–orbit coupling, which would split Au 5d."], "caution": "Some of these results are doubtful; see the notes after them.", "values": {"filled_shells": {"Ag 4d": {"electrons_per_atom": 9.8, "centre_eV": -4.92, "lower_mark_eV": -6.5, "upper_mark_eV": -3.3}, "Au 5d": {"electrons_per_atom": 9.7, "centre_eV": -4.9, "lower_mark_eV": -6.5, "upper_mark_eV": -3.2}, "Al 3p": {"electrons_per_atom": 2.5, "centre_eV": -4.05, "lower_mark_eV": -7.4, "upper_mark_eV": -0.6}}, "states_at_the_fermi_level_per_eV_per_atom": 0.28, "mean_states_per_eV_per_atom_in_ranges_from_the_fermi_level": {"−1.5 to 0 eV": 0.27, "−0.3 to 0 eV": 0.29, "0 to 0.3 eV": 0.28, "0 to 1.5 eV": 0.26}, "shares_at_the_fermi_level_percent": {"Al 3p": 32, "Au 5d": 11, "Ag 4d": 7, "the rest": 50}, "states_at_the_fermi_level_per_eV_per_atom_of_its_element": {"Ag 4d": 0.05, "Au 5d": 0.076, "Al 3p": 0.45}}, "structure": {"cell": {"a": 4.5, "b": 14.442, "c": 5.339}, "sites": [["Ag", "4a", 0, 0.0325, 0], ["Ag", "4a", 0, 0.2279, 0.0892], ["Au", "4a", 0, 0.1576, 0.5866], ["Au", "4a", 0, 0.3907, 0.7421], ["Al", "4a", 0, 0.42, 0.244]], "relaxed_in": "r²SCAN", "starting_structure": "a calculated one from the Alexandria database"}, "ground_state": {"method": "r²SCAN", "program": "our DFT code", "energy_above_hull_meV_per_atom": 65, "magnetic_order": "none"}, "notes_on_the_results": {"notes": ["Within 1.5 eV of the Fermi level the density of states, per eV and atom and averaged over about 0.1 eV, is highest (0.31) at +0.30 eV. Within 1.5 eV of the Fermi level it is lowest (0.23) at +0.80 eV.", "The rest of the states lies in shells that aren't named, such as most elements' outer s, or in no orbital, as between the atoms. At the Fermi level it is so large that the named shells are a poor description. Most metals' empty p shells aren't projected on, so their neighbours' counts and shares take in part of that weight."]}, "run_times": {"this_property": ["Our DFT code, r²SCAN single point with density of states (10 atoms, 448 k-points, 2,700-point k-mesh for the density of states): 1.8 min on 16 vCPUs (Intel Xeon)."]}}